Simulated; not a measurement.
{"formula": "BaY2CoO5", "space_group": "Pnma", "property": "Bader charges", "method": {"name": "r²SCAN+U (U = 2.3 eV on Co), with Bader's analysis of the density", "program": "our DFT code", "known_error": "In our tests on over 100 crystals, our DFT code's and VASP's mean charges of an element differed by 0.01 e in the median, and by about 0.3 e at most, in perchlorates, where our DFT code's match a calculation with all the electrons."}, "notes": ["A Bader charge is not an oxidation state: in a salt it's usually smaller, and in an alloy it also counts how the atoms share the space.", "Our own script averages the atoms' charges, and gives any maximum of the density on a bond between two like atoms of a non-metal or metalloid to those atoms.", "The remaining notes are on the crystal's structure and ground state.", "In our tests on oxides, the gap in r²SCAN with a U missed measured ones by 0.5 eV on average, and was about as often too wide as too narrow.", "r²SCAN+U can choose the wrong magnetic order, or give one to a crystal that really has none."], "values": {"mean_charges_e": {"Ba": 1.54, "Y": 2.19, "Co": 1.26, "O": -1.43}, "mean_basin_volumes_Å3": {"Ba": 22.8, "Y": 12.1, "Co": 9.8, "O": 13.5}}, "structure": {"cell": {"a": 12.286, "b": 5.719, "c": 7.079}, "sites": [["Ba", "4c", 0.0991, 0.25, 0.0786], ["Y", "4c", 0.2083, 0.25, 0.6205], ["Y", "4c", 0.4256, 0.25, 0.9005], ["Co", "4c", 0.3473, 0.25, 0.3069], ["O", "4c", 0.3981, 0.25, 0.5752], ["O", "8d", 0.0653, 0.5039, 0.6672], ["O", "8d", 0.2249, 0.0017, 0.3605]], "relaxed_in": "r²SCAN+U (U = 2.3 eV on Co)", "starting_structure": "a measured one from the Crystallography Open Database"}, "ground_state": {"method": "r²SCAN+U", "program": "our DFT code", "energy_above_hull_meV_per_atom": 0, "magnetic_order": "antiferromagnetic"}, "run_times": {"this_property": ["Our DFT code, r²SCAN+U single point with Bader charges (36 atoms, 80 k-points, spin-polarised): 1.8 min on 16 vCPUs (AMD EPYC)."]}}